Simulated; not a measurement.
{"formula": "FeAs3O9", "space_group": "Cc", "property": "magnetic ground state among collinear orders", "method": {"name": "r²SCAN+U (U = 2.5 eV on Fe)", "program": "dft", "known_error": "On oxides and halides with a U in our tests, it told rightly whether a magnet has a net moment or is an antiferromagnet in 158 of 184, missed measured ordered moments by 0.3 μB on average, and gave an order to 10 of 11 that really have none. Its competing phases and elements may have used one too. Put on one zero, their energies agreed within 0.13 meV per atom in nine of ten, but about one magnetic run in fifty ended in another state."}, "notes": ["The moments are spins alone, and a site's is that within a sphere whose radius is about 0.4 of its atom's shortest bond.", "A label such as O1 counts that element's sites, in the structure's order.", "In our tests on oxides, the gap in r²SCAN with a U missed measured ones by 0.5 eV on average, and was about as often too wide as too narrow."], "caution": "Some of these results are doubtful; see the notes after them.", "values": {"magnetic_order": "antiferromagnetic", "kind_of_order_is_decided_in_this_method": true, "net_moment_μB_per_formula_unit": 0.0, "site_moments_μB": {"Fe": [4.06, -4.06], "O1": [0.07, -0.07], "O2": [0.06, -0.06], "O4": [0.06, -0.06], "O7": [0.06, -0.06], "O8": [0.06, -0.06], "O9": [0.06, -0.06]}, "list_of_orders": [{"order": "the ground state's order (spins opposed in all of the Fe–Fe pairs at 5.50 Å and all at 5.82 Å)", "energy_meV_per_magnetic_atom": -4.2}, {"order": "spins opposed in none of the Fe–Fe pairs at 5.50 Å and all at 5.82 Å", "energy_meV_per_magnetic_atom": -3.9}, {"order": "spins opposed in half of the Fe–Fe pairs at 5.50 Å and none at 5.82 Å", "energy_meV_per_magnetic_atom": -3.3}, {"order": "spins opposed in none of the Fe–Fe pairs at 5.50 Å and half at 5.82 Å", "energy_meV_per_magnetic_atom": -2.4}, {"order": "parallel spins", "energy_meV_per_magnetic_atom": 0}]}, "structure": {"cell": {"a": 13.671, "b": 6.713, "c": 9.796, "beta": 127.26}, "sites": [["Fe", "4a", 0, 0.2339, 0], ["As", "4a", 0.132, 0.105, 0.8184], ["As", "4a", 0.2386, 0.454, 0.724], ["As", "4a", 0.3665, 0.0793, 0.6778], ["O", "4a", 0.0164, 0.1055, 0.829], ["O", "4a", 0.1256, 0.0507, 0.1839], ["O", "4a", 0.1426, 0.345, 0.7632], ["O", "4a", 0.1506, 0.3857, 0.0702], ["O", "4a", 0.2601, 0.2688, 0.6186], ["O", "4a", 0.2785, 0.0911, 0.0129], ["O", "4a", 0.3644, 0.4708, 0.4084], ["O", "4a", 0.4031, 0.029, 0.3538], ["O", "4a", 0.4758, 0.1673, 0.6714]], "relaxed_in": "r²SCAN+U (U = 2.5 eV on Fe)", "starting_structure": "a calculated one from the Alexandria database"}, "ground_state": {"method": "r²SCAN+U", "program": "dft", "energy_above_hull_meV_per_atom": 23}, "notes_on_the_results": {"notes": ["By their coarse meshes of k-points, the list's energies can be several meV off.", "Spins are opposed in all of the Fe–Fe pairs at 5.50 Å and in all at 5.82 Å. The spins form alternating (001) layers, 3.9 Å apart.", "This is the lowest state found from ten collinear starts. The list's distances and energies, per Fe, are from rougher runs with fewer k-points, on the structure relaxed from parallel spins. With the full k-points, and relaxed only where that promised a gain, this state lies 4.2 meV per Fe below parallel spins. Relaxing this order promised next to no gain, so its structure is the one to which the parallel start relaxed. The list leaves out further states, from −2.3 up."]}}